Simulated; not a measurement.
{"material": "amorphous Zn₄₆Mg₂₈Hf₂₁In₅ oxide", "nominal_atomic_percent": {"Hf": 9.4, "In": 2.24, "Mg": 12.53, "O": 55.26, "Zn": 20.58}, "how_its_cells_were_made": "The learned potential PET-MAD-S 1.6 cooled 6 melts of about 100 atoms (starting temperature 3500 to 4300 K) at 78 to 95 K/ps, with its pressure corrected to DFT's, to 45% of their starting temperature, and then to 300 K in a few ps. VASP, in r²SCAN+rVV10 without spin, then relaxed each glass's atoms and volume at 0 K. Springs kept the hot anions from pairing. So fast a quench leaves more disorder than a real glass has, and the composition may really crystallise or unmix.", "cells": 6, "density": {"method": "The volume that VASP's r²SCAN+rVV10 gave after the learned potential's quench.", "known_error": "It was 4% from the measured density (root mean square) in 45 oxide glasses and dense films.", "g_per_cm3": 6.05}, "thermal_conductivity": {"method": "Calculated by the harmonic theory of Allen and Feldman, in r²SCAN+rVV10 without spin, by our plane-wave PAW DFT code. That relaxed each cell's atoms again at its volume, to 0.003 eV/Å, and found its force constants by perturbation theory, at 500 eV and Γ. They were interpolated to 4×4×4 wavevectors, with the long-ranged forces of the Born charges. A mode's diffusivity sums its couplings to the others by the heat flux, and we gave that sum's delta function a Gaussian's standard deviation of 1.1 meV, which is four spacings of the lower half of the modes. The modes have Bose–Einstein statistics, and the structure is frozen at every temperature. Anharmonicity, the long free paths of sound waves, any electrons' heat and a film's interfaces are left out.", "known_error": "It usually reads low, and it failed its check on films. For about 55 bulk oxide glasses at room temperature, it gave a median 0.8 of the measured value, and 0.65 to 1.1 for eight in ten. About a quarter of those were measured as diffusivities, which we multiplied by our own heat capacities. For 19 oxide and nitride films the median was 0.8 too, but that range was 0.5 to 1.6, and it predicted the changes between one laboratory's films no better than assuming none. In–Zn and In–Ga–Zn oxides read 0.45 to 0.75, and no oxide of Hf or Zr could be checked. Other temperatures are nearly unchecked, and the cold values can be much lower still, as Si₃N₄'s was at 100 K.", "numerical_tests": "In tests on three to fourteen oxide cells each, other k-points, a higher cutoff or HSE06 moved the value at 300 K by under 2%. Twice the atoms moved Al₂O₃'s by 2%, and SiO₂'s by −1 ± 8%. VASP's force constants, with our own sum, agreed within 3% in two cells.", "cautions": ["Some of these results are doubtful; see the notes after them."], "at_300_k_w_per_m_k": 0.789, "its_standard_error_over_the_cells": 0.01, "by_cell_at_300_k_w_per_m_k": {"1": 0.833, "2": 0.75, "3": 0.807, "4": 0.765, "5": 0.789, "6": 0.789}, "thermal_diffusivity_at_300_k_mm2_per_s": 0.299, "by_temperature_w_per_m_k": {"100 K": 0.413, "150 K": 0.56, "200 K": 0.665, "250 K": 0.738, "300 K": 0.789, "400 K": 0.85, "500 K": 0.883, "600 K": 0.903}, "notes_on_the_results": {"cautions": ["In cell 5, the Bragg reflections are near or over our limit for a glass, so there may be some crystalline order.", "In cell 5, some interpolated modes away from Γ are imaginary, and are left out."]}}, "minimum_thermal_conductivity": {"method": "Cahill and Pohl's formula, for comparison, with the speeds of sound from Voigt's averages of VASP's r²SCAN+rVV10 elastic constants. For those a learned potential proposed how the ions follow a strain.", "known_error": "For about 75 oxides and nitrides, the value at 300 K was a median 1.0 times the measured one, and 0.7 to 1.6 for eight in ten. Such cells' Young's moduli average about a fifth under the measured ones, so the speeds are probably a tenth low.", "longitudinal_and_transverse_speeds_km_per_s": [5.0, 2.58], "at_300_k_w_per_m_k": 0.95, "at_high_temperature_w_per_m_k": 1.1}, "thermodynamics": {"method": "Our harmonic sums over the same r²SCAN+rVV10 modes of our DFT code, at constant volume.", "known_error": "They weren't checked against measurements. They leave out anharmonicity, expansion, the glass transition and the configurational entropy.", "heat_capacity_j_per_g_k": {"100 K": 0.188, "150 K": 0.279, "200 K": 0.348, "250 K": 0.399, "300 K": 0.436, "400 K": 0.481, "500 K": 0.506, "600 K": 0.52}, "vibrational_entropy_at_300_k_j_per_k_and_mole_of_atoms": 21.2, "zero_point_energy_mev_per_atom": 63.3}, "vibrations": {"method": "Our sums over the same harmonic r²SCAN+rVV10 modes and Allen–Feldman diffusivities of our DFT code, with the cells pooled. A participation ratio is 1 where all atoms share a mode's energy equally.", "known_error": "They weren't checked against measurements. In four cells of various glasses, VASP's wavenumbers agreed within about 5 cm⁻¹ (root mean square). So small a cell describes the lowest band poorly, and overstates a localised mode's participation ratio.", "columns": ["per cent of the modes", "their mean diffusivity in mm²/s", "per cent of the conductivity at 300 K", "their mean participation ratio at Γ", "per cent of the infrared intensity at Γ, by the Born charges of every cell"], "by_wavenumber_per_cm": {"0 to 50": [1.7, 0.852, 6.1, 0.19, 0.1], "50 to 100": [9.2, 0.421, 16.4, 0.25, 1.0], "100 to 150": [11.2, 0.348, 16.2, 0.29, 1.8], "150 to 200": [9.1, 0.332, 12.2, 0.35, 3.3], "200 to 250": [7.7, 0.279, 8.4, 0.37, 5.2], "250 to 300": [7.2, 0.246, 6.5, 0.36, 7.7], "300 to 350": [7.8, 0.249, 6.8, 0.35, 12.8], "350 to 400": [7.6, 0.255, 6.4, 0.34, 13.2], "400 to 450": [7.0, 0.248, 5.3, 0.31, 15.8], "450 to 500": [6.8, 0.245, 4.7, 0.3, 13.8], "500 to 550": [6.9, 0.228, 4.1, 0.27, 9.5], "550 to 600": [6.2, 0.209, 3.1, 0.25, 6.9], "600 to 650": [4.9, 0.208, 2.2, 0.2, 4.1], "650 to 700": [3.6, 0.159, 1.1, 0.14, 1.9], "700 to 750": [2.1, 0.111, 0.4, 0.09, 1.7], "750 to 800": [0.9, 0.055, 0.1, 0.05, 0.8], "800 to 850": [0.2, 0.015, 0.0, 0.03, 0.2]}}, "dielectric_response": {"method": "Perturbation theory in r²SCAN+rVV10 by our DFT code, on a shifted 2×2×2 mesh, with the ions' part from the harmonic modes at Γ. One soft mode can dominate that part in a cell, so these are medians over every cell.", "known_error": "These weren't themselves checked against measurements. In 356 oxide cells both constants were a median 2% above those of a method in VASP, whose static constant erred by about 25% against measured oxides. That one was 1.6 to 1.8 times too high for five of nine films with much La or Zr, and only 0.4 to 0.6 of the four highest measured constants, those of Nb₂O₅, SrTa₂O₆, LaLuO₃ and a bismuth borate.", "electronic_dielectric_constant": 3.78, "static_dielectric_constant": 14.0, "mean_born_charges_e": {"Hf": 4.69, "In": 3.12, "Mg": 2.05, "O": -2.14, "Zn": 2.05}}, "run_times": ["r²SCAN+rVV10 relaxation, perturbation theory with a field and Allen–Feldman sums in our DFT code, 6 runs (96 to 103 atoms): 592 to 830 s each on 16 vCPUs (AMD EPYC, Intel Xeon)."]}